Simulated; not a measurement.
{"formula": "CaGe2O5", "space_group": "Pbam", "property": "point defect", "of": {"defect": "Cl on O's site", "site": ["O", "4g", 0.1573, 0.0552, 0]}, "method": {"name": "HSE06 supercell at one k-point, with the atoms held where r²SCAN left them after a search in PBEsol, and corrected for its size", "program": "VASP 6.6.1, with our DFT code for the band gap and the permittivities, and pydefect 0.10.1 for the correction", "known_error": "Twenty donors' levels were 0.13 eV from measured ones on average, but the eight deeper than 0.1 eV were 0.3 off and the worst 1.2."}, "notes": ["Only the nearest neighbours are listed, so longer bonds may be left out.", "The remaining notes are on the crystal's structure and ground state.", "The measured crystal that matches it was made under high pressure, and may be only metastable at normal pressure.", "The gap in r²SCAN is typically 20 to 30% too narrow, by our tests."], "caution": "Some of these results are doubtful; see the notes after them.", "structure": {"cell": {"a": 7.314, "b": 8.294, "c": 5.722}, "sites": [["Ca", "4g", 0.1352, 0.3337, 0], ["Ge", "4e", 0, 0, 0.2466], ["Ge", "4h", 0.1086, 0.6458, 0.5], ["O", "4f", 0, 0.5, 0.2918], ["O", "4g", 0.1573, 0.0552, 0], ["O", "4h", 0.1567, 0.0719, 0.5], ["O", "8i", 0.1057, 0.7926, 0.2602]], "relaxed_in": "r²SCAN", "starting_structure": "a measured one from the Crystallography Open Database"}, "values": {"host_band_gap_eV": 4.88, "stable_charges": [1, 0], "further_charges_may_be_stable": true, "transition_levels": [{"charges": "+1/0", "above_valence_band_eV": 4.83, "below_conduction_band_eV": 0.04, "kind": "shallow donor"}]}, "ground_state": {"method": "r²SCAN", "program": "our DFT code", "energy_above_hull_meV_per_atom": 0, "magnetic_order": "none"}, "notes_on_the_results": {"notes": ["Charges from +1 to −1 were calculated, in a supercell of 128 atoms whose images lie 11.4 Å apart. There, at one mean-value k-point, away from Γ, VASP relaxed eleven defect structures with PBEsol, and then, with r²SCAN, the best at each charge that the defect held. A relaxation stops, often at its first step in the second functional, once it is predicted to gain under 4 meV more in the first or 8 meV in the second, and that gain is counted. One that runs out of steps may have up to 50 meV left. The size correction (after Kumagai and Oba) uses a static permittivity of 9.2 to 10.8 by axis. Of three sites it is on the one that is lowest at a charge of +1, by 0.20 and 0.75 eV in PBEsol. Its other charges were started only there, and on another site its levels may differ. Of the four sites that O has, only three were calculated.", "VASP then ran HSE06 on two of the defect's structures and on the perfect cell, with the atoms held. Those are the states that were stable in r²SCAN or might become so, and the hybrid hasn't tested any other charge. The valence-band top is the perfect cell's highest level, moved by r²SCAN's step from its k-point to the true top, and the gap of 4.9 eV is HSE06's by our DFT code.", "As the Fermi level rises through the gap, the defect's charge goes from +1 to 0. (+1/0) is shallow: no deeper state of its electron was found, and a hydrogen-like model with a calculated band mass of 0.33 free-electron masses binds it by roughly 0.044 eV. No negative state was found to be stable in the gap (but no starting structure put a second electron into the first one's distortion).", "Counting from the valence-band top, the study from r²SCAN's energies, in the same gap, has (+1/0) at 4.80 eV. That study's energy at a charge of 0 isn't plain r²SCAN's, whose self-interaction tends to spread a carrier. The trapped electron's energy is taken from its orbital, as calculated in the same structure without that carrier. Not all of that study's levels are settled.", "At a charge of +1, it has 2 Ge at 2.33 Å, 3 Ca at 2.50 to 3.21 Å and 5 O at 2.71 to 2.80 Å, where O had 2 Ge at 1.88 Å, 2 Ca at 2.32 to 2.38 Å and 1 O at 2.48 Å, and lies 0.4 Å off the site.", "At a charge of −1 the extra electrons spread widely from each of the search's usual starting structures that settled in PBEsol, whose conduction band lies too low. So four distorted starting structures were relaxed again at a k-point where that band lies 0.62 eV higher. The lowest structure that kept those electrons localised was relaxed in r²SCAN at the usual k-point, and kept them there too.", "A shallow level's depth isn't the hybrid's own, since the model takes its mass and permittivity from the study in r²SCAN. HSE06 often makes so wide a gap too narrow, by a few tenths of an eV or, in the widest, by over 2 eV, so levels may lie further from one edge or both than is given, and one just inside the true gap may be missed."]}, "run_times": {"this_property": ["Our DFT code, r²SCAN single point (32 atoms, 24 k-points): 15 s on 4 vCPUs (AMD EPYC).", "Our DFT code, HSE06 single point with band energies (32 atoms, 16 k-points, bands at 1 k-point): 75 s on 16 vCPUs (AMD EPYC).", "Our DFT code, r²SCAN single point with band energies (32 atoms, 60 k-points, bands at 4 k-points): 20 s on 4 vCPUs (AMD EPYC).", "Our DFT code, r²SCAN DFPT Γ-point phonons, permittivity and Born charges with their ground state (32 atoms, 24 k-points, further k-points of its own for the field's response): 90 s on 16 vCPUs (AMD EPYC).", "pydefect, finite-size charge corrections, 15 runs: 2 to 3 s each on 4 vCPUs, summing to 35 s.", "Its runs, timed or not, include those on the perfect crystal, and the semilocal search for the defect's structures."]}}